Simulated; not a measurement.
{"formula": "MnGa2I6Cl2", "space_group": "C2/m", "property": "relaxed structure and formation energy", "method": {"name": "r²SCAN+U+rVV10 (U = 1.7 eV on Mn)", "program": "our DFT code", "known_error": "On oxides and halides with a U in our tests, it missed measured formation enthalpies by 0.03 eV per atom and volumes by 2% on average. Its competing phases and elements may have used any of our builds. Put on one zero, their energies agreed within 0.13 meV per atom in nine of ten, but about one magnetic run in fifty ended in another state."}, "notes": ["The values with spin–orbit coupling rest on a further run, with no atom moved and the spins started along c. All the others leave it out. In our tests on six compounds, our DFT code and VASP differed by 0.01 eV per atom on average in the coupling's effect on the formation energy.", "The hull is built from a list of measured and predicted phases of these elements, in the same method. Most of those were relaxed by a learned potential and then loosely by DFT, which in a few left the potential's cell as it was.", "The energies of the metals with a U, and of O₂, F₂ and Cl₂, each have a shift that is fitted to measured formation enthalpies.", "A label such as I1 counts that element's sites, in the structure's order.", "Our list of phases has no other structure of this formula, so none was compared.", "Its gap is called direct or indirect in the zone of the magnetic cell, which is twice as large as the crystal's primitive cell and folds its bands.", "In our tests on five chlorides and bromides, the gap in r²SCAN with a U was up to 1.5 eV too narrow.", "With spin–orbit coupling a gap in r²SCAN+U+rVV10 is usually too narrow, so it needn't be nearer the real one than the gap without.", "r²SCAN+U+rVV10 can choose the wrong magnetic order, or give one to a crystal that really has none."], "caution": "Some of these results are doubtful; see the notes after them.", "values": {"formation_energy_eV_per_atom": -0.815, "energy_above_hull_meV_per_atom": 25, "band_gap_eV": 2.56, "gap_is_direct": false, "least_direct_gap_eV": 2.64, "density_g_per_cm3": 4.27, "volume_Å3_per_atom": 36.32, "magnetic_order": "antiferromagnetic", "kind_of_order_is_decided_in_this_method": false, "net_moment_μB_per_formula_unit": 0.0, "formation_energy_with_spin_orbit_eV_per_atom": -0.805, "band_gap_with_spin_orbit_eV": 2.4, "dimensions_of_bonding": 1, "is_polar": false, "nearest_neighbours_Å": {"Ga–Cl": 2.24, "Ga–I": 2.5, "Mn–Cl": 2.61}, "neighbours": {"Mn": "2 Cl at 2.61 Å (180° apart) and 4 I at 2.91 Å [MnCl₂I₄ octahedron, angles 86 to 94°]", "Ga": "1 Cl at 2.24 Å and 3 I (1 at 2.50 and 2 at 2.57 Å) [GaClI₃ tetrahedron, angles 104 to 114°]", "I1": "1 Ga at 2.50 Å", "I2": "1 Ga at 2.57 Å and 1 Mn at 2.91 Å (Ga–I–Mn 84°)", "Cl": "1 Ga at 2.24 Å and 1 Mn at 2.61 Å (Ga–Cl–Mn 134°)"}, "shortest_distances_of_other_pairs_Å": {"Mn–Ga": 3.67}, "lowest_mixture_of_other_formulas": [{"formula": "GaI3", "space_group": "P2_1/c", "share_of_atoms": 0.727, "formation_energy_eV_per_atom": -0.543, "structure_is_from": "the Materials Project"}, {"formula": "MnCl2", "space_group": "R-3m", "share_of_atoms": 0.273, "formation_energy_eV_per_atom": -1.635, "structure_is_from": "the Materials Project"}], "energy_above_that_mixture_meV_per_atom": 25}, "structure": {"cell": {"a": 12.976, "b": 9.809, "c": 6.333, "beta": 97.61}, "sites": [["Mn", "2a", 0, 0, 0], ["Ga", "4i", 0.1966, 0, 0.6339], ["I", "4i", 0.3894, 0, 0.7365], ["I", "8j", 0.1054, 0.2064, 0.7767], ["Cl", "4i", 0.1676, 0, 0.2766]], "relaxed_in": "r²SCAN+U+rVV10 (U = 1.7 eV on Mn)", "before_relaxation": {"source": "a calculated one from the Open Quantum Materials Database", "space_group": "C2/m", "cell": {"a": 12.949, "b": 10.654, "c": 6.407, "beta": 97.35}, "sites": [["Mn", "2a", 0, 0, 0], ["Ga", "4i", 0.1987, 0, 0.6333], ["I", "4i", 0.3923, 0, 0.748], ["I", "8j", 0.1022, 0.1891, 0.7787], ["Cl", "4i", 0.1711, 0, 0.2779]]}}, "notes_on_the_results": {"notes": ["DFT reaches this structure both by itself and after a learned potential has taken the relaxation's first steps. No distortion of lower symmetry was looked for, except any that an order of spins or orbitals brings, so the crystal may be unstable against one.", "The lowest orders that were compared lie within 1 meV per magnetic atom of each other, so in this method the crystal would order only below about 10 K, if at all, unless other pairs of spins couple more strongly.", "Through its 4 I and 2 Cl, Mn shares edges with 2 Ga, and corners with 2 Ga. Through its 3 I and 1 Cl, Ga shares an edge with 1 Mn, and a corner with 1 Mn.", "The strongest bonds, judged by their lengths, form chains, and the shortest contact between those is I–I at 4.00 Å.", "The formation energy is relative to Mn's fitted energy, α-Ga, solid I₂ and Cl₂'s fitted energy.", "The magnetic order is undecided, since the lowest states are too close to rank with confidence.", "Occupations of the d shells' natural orbitals, out of 1 for each spin, with U = 1.7 eV on Mn: Mn, majority 1.00 × 4, 0.99 and minority 0.12, 0.09, 0.02 × 2, 0.01.", "Its band edges weren't searched for again with spin–orbit coupling, so its gap with that may be too wide."]}, "run_times": {"relaxation_and_ground_state": ["The learned potential PET-OMat, first guess at the structure, which DFT may not use (11 atoms): 9 s on 4 vCPUs (Intel Xeon).", "Our DFT code, r²SCAN+U+rVV10 single point, 6 runs (11 atoms, spin-polarised): from 12 s (30 k-points, light settings) to 30 s (32 k-points, light settings) on 4 vCPUs, summing to 2.4 min.", "Our DFT code, r²SCAN+U+rVV10 single point, 9 runs (spin-polarised, light settings): from 6 s (11 atoms, 64 k-points) to 32 s (22 atoms, 32 k-points) on 16 vCPUs, summing to 2.8 min.", "Our DFT code, r²SCAN+U+rVV10 relaxation, 8 runs (spin-polarised): from 10 s (11 atoms, 18 k-points, 2 steps) to 59 s (22 atoms, 48 k-points, 2 steps) on 16 vCPUs, summing to 3.5 min.", "Our DFT code, r²SCAN+U+rVV10 single point with band energies, 4 runs (22 atoms, spin-polarised): from 15 s (8 k-points, bands at 10 k-points) to 79 s (48 k-points, bands at 17 k-points) on 16 vCPUs, summing to 3.6 min.", "Our DFT code, r²SCAN+U+rVV10+SOC single point with band energies (22 atoms, 8 k-points, bands at 10 k-points): 75 s on 16 vCPUs (Intel Xeon).", "Together these used 3.1 vCPU-hours."]}}